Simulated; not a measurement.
{"formula": "TlCuSnTe3", "space_group": "P2_1/m", "property": "orbital make-up of the electronic states", "method": {"name": "r²SCAN+rVV10, with Löwdin's projections of the states", "program": "our DFT code", "known_error": "In our tests on 61 crystals, our DFT code and VASP agreed within 0.05 eV on a centre and 1 point on a share nine times in ten, but another choice of orbitals often changes a share by 10 to 60% of itself, and typically moves a centre by 0.1 eV, or by 0.3 for an early metal's d and 0.7 for a metal's p."}, "notes": ["Our DFT code projects the states on free atoms' orbitals, made orthogonal by Löwdin's method, and our own script averages over energy, so counts and shares are approximate.", "A shell's centre is the mean energy of the middle 80% of its filled states, over all its element's atoms, and its marks are the means around their 10% and 90% points. Its count includes its share of the bonds, so a formally empty shell has one too.", "Energies are from the Fermi level, and states are counted down to −12 eV, or −17 for Tl 6s, Tl 6p, Sn 5s, Sn 5p, Te 5s and Te 5p. A shell may have gaps between its marks, so its centre is a mean and needn't be a level. Weight in a distant band can pull a mark far out, and the centre too.", "Densities of states are of both spins, and are converged to about 5%, except beside narrow peaks and in dips. Those at the Fermi level are averaged over about 0.1 eV, so beside a steep edge they take in its tail.", "The rest of the states lies in shells that aren't named, such as most elements' outer s, or in no orbital, as between the atoms. Most metals' empty p shells aren't projected on, so their neighbours' counts and shares take in part of that weight.", "These states are calculated without spin–orbit coupling, which would split Sn 5p, Te 5p and Tl 6p."], "structure": {"cell": {"a": 9.502, "b": 4.191, "c": 9.541, "beta": 106.87}, "sites": [["Tl", "2e", 0.2256, 0.25, 0.1897], ["Cu", "2e", 0.5619, 0.25, 0.0648], ["Sn", "2e", 0.1453, 0.25, 0.6712], ["Te", "2e", 0.4706, 0.25, 0.782], ["Te", "2e", 0.8239, 0.25, 0.5451], ["Te", "2e", 0.8532, 0.25, 0.1093]], "relaxed_in": "r²SCAN+rVV10", "starting_structure": "a calculated one from the Alexandria database"}, "values": {"filled_shells": {"Tl 6s": {"electrons_per_atom": 1.9, "centre_eV": -5.14, "lower_mark_eV": -6.7, "upper_mark_eV": -1.6}, "Tl 6p": {"electrons_per_atom": 1.2, "centre_eV": null, "lower_mark_eV": null, "upper_mark_eV": -0.9}, "Cu 3d": {"electrons_per_atom": 9.8, "centre_eV": -2.57, "lower_mark_eV": -3.7, "upper_mark_eV": -1.3}, "Sn 5s": {"electrons_per_atom": 1.5, "centre_eV": -7.46, "lower_mark_eV": -11.9, "upper_mark_eV": -2.9}, "Sn 5p": {"electrons_per_atom": 2.2, "centre_eV": null, "lower_mark_eV": null, "upper_mark_eV": -1.8}, "Te 5s": {"electrons_per_atom": 1.8, "centre_eV": -11.16, "lower_mark_eV": -12.2, "upper_mark_eV": -6.9}, "Te 5p": {"electrons_per_atom": 4.4, "centre_eV": -2.58, "lower_mark_eV": -5.6, "upper_mark_eV": -0.7}}, "states_at_the_fermi_level_per_eV_per_atom": 0.39, "mean_states_per_eV_per_atom_in_ranges_from_the_fermi_level": {"−1.5 to 0 eV": 0.69, "−0.3 to 0 eV": 0.26, "0 to 0.3 eV": 0.44, "0 to 1.5 eV": 0.22}, "shares_at_the_fermi_level_percent": {"Te 5p": 59, "Sn 5s": 16, "Tl 6p": 9, "Cu 3d": 8, "Tl 6s": 2, "Sn 5p": 1, "Te 5s": 1, "the rest": 3}, "states_at_the_fermi_level_per_eV_per_atom_of_its_element": {"Tl 6s": 0.041, "Tl 6p": 0.21, "Cu 3d": 0.2, "Sn 5s": 0.36, "Sn 5p": 0.033, "Te 5s": 0.01, "Te 5p": 0.46}}, "ground_state": {"method": "r²SCAN+rVV10", "program": "our DFT code", "energy_above_hull_meV_per_atom": 35, "magnetic_order": "none"}, "notes_on_the_results": {"notes": ["Part of Tl 6p lies far down, among the s bands, which pull its lower mark down to −11.6 eV, and can pull its centre too, which comes out at −4.13 eV, so neither is given as a value.", "Part of Sn 5p lies far down, among the s bands, which pull its lower mark down to −11.5 eV, and can pull its centre too, which comes out at −4.57 eV, so neither is given as a value.", "Within 1.5 eV of the Fermi level the density of states, per eV and atom and averaged over about 0.1 eV, is highest (1.01) at −0.70 eV. Unaveraged, it is under 0.002, as in a gap or a very light band, from about +1.07 to +1.62 eV."]}, "run_times": {"this_property": ["Our DFT code, r²SCAN+rVV10 single point with density of states (12 atoms, 144 k-points, 1,024-point k-mesh for the density of states): 86 s on 16 vCPUs (Intel Xeon)."]}}